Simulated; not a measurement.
{"formula": "RuC4O4F6", "space_group": "P-1", "property": "Bader charges", "method": {"name": "r²SCAN+rVV10, with Bader's analysis of the density", "program": "our DFT code", "known_error": "In our tests on over 100 crystals, our DFT code's and VASP's mean charges of an element differed by 0.01 e in the median, and by about 0.3 e at most, in perchlorates, where our DFT code's match a calculation with all the electrons."}, "notes": ["Sites are numbered by element in the order of the structure's list, and are given only where an element's atoms differ by 0.05 e or more.", "A Bader charge is not an oxidation state: in a salt it's usually smaller, and in an alloy it also counts how the atoms share the space.", "Our own script averages the atoms' charges, and gives any maximum of the density on a bond between two like atoms of a non-metal or metalloid to those atoms.", "The remaining notes are on the crystal's structure and ground state.", "Without a U, the gap in r²SCAN+rVV10 of a compound with moments on an open d shell can be several times too narrow.", "r²SCAN+rVV10 can choose the wrong magnetic order, or give one to a crystal that really has none."], "caution": "The crystal's structure or ground state is in some doubt; see the notes after the results.", "values": {"mean_charges_e": {"Ru": 1.24, "C": 1.85, "O": -1.17, "F": -0.66}, "charges_of_unlike_sites_e": {"C1": 1.77, "C2": 1.94, "C3": 1.75, "C4": 1.96}, "mean_basin_volumes_Å3": {"Ru": 13.6, "C": 3.8, "O": 14.9, "F": 14.8}}, "structure": {"cell": {"a": 5.248, "b": 8.659, "c": 8.179, "alpha": 86.96, "beta": 80.61, "gamma": 85.16}, "sites": [["Ru", "2i", 0.1741, 0.4637, 0.0618], ["C", "2i", 0.0431, 0.2309, 0.8628], ["C", "2i", 0.0551, 0.0721, 0.7843], ["C", "2i", 0.299, 0.6242, 0.7425], ["C", "2i", 0.4776, 0.7018, 0.599], ["O", "2i", 0.0624, 0.6303, 0.7385], ["O", "2i", 0.1377, 0.674, 0.1704], ["O", "2i", 0.2119, 0.2527, 0.9498], ["O", "2i", 0.4101, 0.562, 0.8593], ["F", "2i", 0.1813, 0.9731, 0.2125], ["F", "2i", 0.1711, 0.0815, 0.626], ["F", "2i", 0.1913, 0.9631, 0.864], ["F", "2i", 0.348, 0.7602, 0.4811], ["F", "2i", 0.3319, 0.4007, 0.4682], ["F", "2i", 0.4118, 0.1855, 0.3403]], "relaxed_in": "r²SCAN+rVV10", "starting_structure": "a measured one from the Crystallography Open Database"}, "ground_state": {"method": "r²SCAN+rVV10", "program": "our DFT code", "energy_above_hull_meV_per_atom": 134, "magnetic_order": "ferromagnetic", "kind_of_order_is_decided_in_this_method": false}, "notes_on_the_results": {"notes": ["The basins leave out 3% of the cell, where the density is under 0.001 electrons per bohr³.", "The remaining notes are on the crystal's structure and ground state.", "The crystal's relaxation moved far from the starting structure.", "Its volume ends 9% smaller and its cell's c ends 10% shorter than in the measured structure from which it began. The calculation leaves out thermal and zero-point expansion.", "The magnetic order is undecided, since the lowest states are too close to rank with confidence.", "The ground state leaves out spin–orbit coupling, which is strong on Ru, and can change or remove the moments, and with them the order and any gap."]}, "run_times": {"this_property": ["Our DFT code, r²SCAN+rVV10 single point with Bader charges (30 atoms, 112 k-points, spin-polarised): 68 s on 16 vCPUs (AMD EPYC)."]}}